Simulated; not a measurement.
{"formula": "Hf2CoB2", "space_group": "Cmmm", "property": "Bader charges", "method": {"name": "r²SCAN, with Bader's analysis of the density", "program": "our DFT code", "known_error": "In our tests on over 100 crystals, our DFT code's and VASP's mean charges of an element differed by 0.01 e in the median, and by about 0.3 e at most, in perchlorates, where our DFT code's match a calculation with all the electrons."}, "notes": ["A Bader charge is not an oxidation state: in a salt it's usually smaller, and in an alloy it also counts how the atoms share the space.", "Our own script averages the atoms' charges, and gives any maximum of the density on a bond between two like atoms of a non-metal or metalloid to those atoms.", "Electrons between the atoms, as in an electride, count as an atom's unless the density has a maximum there.", "The values leave out spin–orbit coupling.", "The remaining notes are on the crystal's structure and ground state.", "r²SCAN puts the magnetic metals Cr, Fe and Co too low in energy beside many of their compounds, so one that has been made can seem unstable, most of all where that element is among its competing phases.", "r²SCAN can give a metal moments that are too large, or that the real one lacks, and can choose the wrong order."], "caution": "The crystal's structure or ground state is in some doubt; see the notes after the results.", "structure": {"cell": {"a": 3.143, "b": 11.67, "c": 3.389}, "sites": [["Hf", "4i", 0, 0.1335, 0], ["Co", "2c", 0.5, 0, 0.5], ["B", "4j", 0, 0.2885, 0.5]], "relaxed_in": "r²SCAN", "starting_structure": "a calculated one from the Open Quantum Materials Database"}, "values": {"mean_charges_e": {"Hf": 1.61, "Co": -0.92, "B": -1.15}, "mean_basin_volumes_Å3": {"Hf": 12.5, "Co": 16.3, "B": 10.4}}, "ground_state": {"method": "r²SCAN", "program": "our DFT code", "energy_above_hull_meV_per_atom": 57, "magnetic_order": "ferromagnetic", "kind_of_order_is_decided_in_this_method": false}, "notes_on_the_results": {"notes": ["The remaining notes are on the crystal's structure and ground state.", "The magnetic order is undecided, since the lowest states are too close to rank with confidence."]}, "run_times": {"this_property": ["Our DFT code, r²SCAN single point with Bader charges (5 atoms, 1,728 k-points, spin-polarised): 2.7 min on 4 vCPUs (Intel Xeon)."]}}